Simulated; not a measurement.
{"title": "Zn in place of Al, by its depth in AlN(10-10)", "sort": "surface segregation", "process": "epitaxy on AlN from the vapour, or its doping, pretreatment or contamination", "equation": "Zn (deep) + Al (shallow) → Zn (shallow) + Al (deep)", "surface": "AlN(10-10): the unreconstructed m-plane. It is clean.", "series": [{"series": "surface segregation, as the dopant changes (its sublattice: cation sites; crystal: AlN; face: (10-10); cover: none)", "what_changes": "the dopant", "here": "Zn"}, {"series": "surface segregation, as the crystal changes (dopant: Zn; its sublattice: cation sites; face: (10-10); cover: none)", "what_changes": "the crystal", "here": "AlN"}, {"series": "surface segregation, as the face changes (dopant: Zn; its sublattice: cation sites; crystal: AlN; cover: none)", "what_changes": "the face", "here": "(10-10)"}], "method": {"slab": "The slab has 10 atomic layers, and was built at the bulk's r²SCAN+rVV10 lattice constants. Its lowest two layers are held, as is the underside's ending of H. The top's reconstruction and cover were chosen, and weren't tested against others. The dopant was relaxed from the lattice's sites. No other form, such as an interstitial, was searched for. For this record DFT relaxed all but the 48 held atoms of the slab's 176 (Al₇₉ZnN₈₀H₁₆), in a periodic cell of 12.42 by 9.95 Å at 90° (1.23 nm²) that is 25 Å high.", "dft": "Plane-wave PAW DFT in our DFT code, with a cutoff of 510 eV (around which the plane waves fade out), a 2×2 mesh of k-points shifted from Γ by 0.5 and 0.5 of a step, Gaussian smearing of 0.02 eV and a dipole correction. Structures were converged on r²SCAN+rVV10's own forces, to 0.03 eV/Å unless a doubt says otherwise, by our optimiser, in which a learned potential only chooses the next point. Each energy is then a single point with a search for lower electronic states, magnetic ones included. The values in HSE06-D3(BJ), rev-vdW-DF2 and RPBE are such single points on r²SCAN+rVV10's structures, and not those methods' own minima or saddles. RPBE has no dispersion term, so can put a state that dispersion binds, as it does a large adsorbed molecule, far too high.", "search": "Each slab was relaxed by DFT from the built lattice, with no search for rebuilt forms, so a lower form may exist."}, "known_errors": ["This sort of step missed our check against measurements. Against 6 measured segregation enthalpies on Si(001) and Ge(001), r²SCAN+rVV10 was off by 0.29 eV on average (53% of their mean size), and too low in 4. On the same structures the error was 0.30 eV (53%) in HSE06-D3(BJ), 0.26 eV (47%) in rev-vdW-DF2, 0.28 eV (51%) in RPBE. Of 9 differences over 0.3 eV between those cases, r²SCAN+rVV10 had the right sign in 8, and was off by 0.39 eV (72%) on average. The references are all one laboratory's, from growth that may not have reached equilibrium, and no compound was checked.", "On our structures, mostly of non-metals, VASP's single points repeated 133 of r²SCAN+rVV10's barriers to 0.008 eV on average (1% of their mean size), and 159 reaction energies to 0.012 eV (1%). A finer k-mesh moved such values by under 0.01 eV on average (under 1%), and by 0.17 eV at most.", "Segregation energies can depend more on the k-mesh than that average, where the dopant gives a carrier. A dopant can also give its carrier to the surface's own states, and its energy then needn't have levelled off by the deep reference's layer.", "Energies are electronic ones, extrapolated to no smearing, with no zero-point, thermal or entropy terms and no spin–orbit coupling. They hold for this slab and coverage, and the slab's size wasn't varied for this case."], "doubts": ["Some of these results are doubtful; see the notes after them."], "values": [{"quantity": "segregation energy to the top atomic layer", "definition": "The neutral slab's energy with the Zn atom there, less that with it in the sixth atomic layer, so it's negative where the shallower site is favoured. There is one Zn atom to 123 Å² of the face, so neither state is the dilute bulk's.", "eV": {"r²SCAN+rVV10": -1.6, "HSE06-D3(BJ)": -2.03, "rev-vdW-DF2": -1.34, "RPBE": -1.47}, "agreement": "The slab's 3 methods with dispersion agree on the sign, and span 0.69 eV, or 43% of r²SCAN+rVV10's value. RPBE, without dispersion, has the same sign as r²SCAN+rVV10."}, {"quantity": "segregation energy to the second atomic layer", "definition": "As for the value before, at this site.", "eV": {"r²SCAN+rVV10": -0.05, "HSE06-D3(BJ)": -0.23, "rev-vdW-DF2": -0.01, "RPBE": -0.07}, "agreement": "The slab's 3 methods with dispersion agree on the sign, and span 0.22 eV. RPBE, without dispersion, has the same sign as r²SCAN+rVV10."}, {"quantity": "segregation energy to the third atomic layer", "definition": "As for the value before, at this site.", "eV": {"r²SCAN+rVV10": -0.38, "HSE06-D3(BJ)": -0.35, "rev-vdW-DF2": -0.39, "RPBE": -0.42}, "agreement": "The slab's 3 methods with dispersion agree on the sign, and span 0.04 eV, or 11% of r²SCAN+rVV10's value. RPBE, without dispersion, has the same sign as r²SCAN+rVV10."}, {"quantity": "segregation energy to the fourth atomic layer", "definition": "As for the value before, at this site.", "eV": {"r²SCAN+rVV10": -0.2, "HSE06-D3(BJ)": -0.43, "rev-vdW-DF2": -0.11, "RPBE": -0.16}, "agreement": "The slab's 3 methods with dispersion agree on the sign, and span 0.32 eV, or 160% of r²SCAN+rVV10's value. RPBE, without dispersion, has the same sign as r²SCAN+rVV10."}], "notes": ["HSE06-D3(BJ)'s values are less sure, since the program warned of the state “Zn in the third atomic layer” (gap may close)."], "states": {"about": "All of these are r²SCAN+rVV10's, unless a key names another method. An atom's number is its place in the cell, and a bonded neighbour is any atom within about 1.3 times the sum of the covalent radii, which at a saddle can be a mere contact. Atoms' moments are Hirshfeld's. A slab's gap and edges are those of the whole thin slab at its k-points, surface states and underside included, so they aren't the material's own. Those points omit Γ, so they can overstate even the slab's gap, and serve only to compare states. The dipole is the whole cell's, and is positive where its positive end is on top.", "each": [{"state": "Zn in the top atomic layer", "formula": "Al₇₉ZnN₈₀H₁₆", "forms_relaxed_by_dft": 1, "bonded_neighbours_Å": {"Zn2": "N23 1.92, N22 1.92, N6 1.93"}, "bader_charges_e": {"Zn2": 1.11}, "moments_muB": {"cell": 1.0, "N6": 0.72}, "gap_eV": {"r²SCAN+rVV10": 1.1, "HSE06-D3(BJ)": 2.04}, "band_edges_from_the_vacuum_eV": {"r²SCAN+rVV10": {"highest_filled": -5.74, "lowest_empty": -4.64}, "HSE06-D3(BJ)": {"highest_filled": -6.19, "lowest_empty": -4.14}}, "dipole_e_Å": 1.03, "positions_Å": "Zn2 4.66 2.46 19.01; N6 4.66 4.38 19.02; N22 3.01 1.83 18.22; N23 6.30 1.83 18.22"}, {"state": "Zn in the second atomic layer", "formula": "Al₇₉ZnN₈₀H₁₆", "forms_relaxed_by_dft": 1, "bonded_neighbours_Å": {"Zn18": "N13 1.92, N14 1.92, N22 2.00, N46 2.10"}, "bader_charges_e": {"Zn18": 1.15}, "moments_muB": {"cell": 1.0, "N13": 0.27, "N14": 0.27, "N46": 0.2}, "gap_eV": {"r²SCAN+rVV10": 0.34, "HSE06-D3(BJ)": 0.72}, "band_edges_from_the_vacuum_eV": {"r²SCAN+rVV10": {"highest_filled": -5.41, "lowest_empty": -5.07}, "HSE06-D3(BJ)": {"highest_filled": -5.57, "lowest_empty": -4.85}}, "dipole_e_Å": 0.98, "positions_Å": "N13 1.46 -0.68 19.16; N14 4.75 -0.68 19.16; Zn18 3.10 -0.03 18.42; N22 3.10 1.97 18.27; N46 3.10 -0.65 16.41"}, {"state": "Zn in the third atomic layer", "formula": "Al₇₉ZnN₈₀H₁₆", "forms_relaxed_by_dft": 1, "bonded_neighbours_Å": {"Zn34": "N53 1.97, N54 1.97, N38 2.04, N22 2.13"}, "bader_charges_e": {"Zn34": 1.09}, "moments_muB": {"cell": 1.0, "N38": 0.16, "N13": 0.12, "N14": 0.12}, "gap_eV": {"r²SCAN+rVV10": 0.07, "HSE06-D3(BJ)": 0.21}, "band_edges_from_the_vacuum_eV": {"HSE06-D3(BJ)": {"highest_filled": -6.07, "lowest_empty": -5.86}}, "dipole_e_Å": 1.1, "positions_Å": "N22 3.10 1.81 18.47; Zn34 3.10 2.47 16.44; N38 3.10 4.51 16.48; N53 1.47 1.85 15.53; N54 4.74 1.85 15.53"}, {"state": "Zn in the fourth atomic layer", "formula": "Al₇₉ZnN₈₀H₁₆", "forms_relaxed_by_dft": 1, "bonded_neighbours_Å": {"Zn50": "N46 1.97, N78 1.99, N54 2.00, N47 2.10"}, "bader_charges_e": {"Zn50": 1.11}, "moments_muB": {"cell": 1.0, "N15": 0.39, "N47": 0.3}, "gap_eV": {"r²SCAN+rVV10": 0.32, "HSE06-D3(BJ)": 1.06}, "band_edges_from_the_vacuum_eV": {"r²SCAN+rVV10": {"highest_filled": -5.5, "lowest_empty": -5.19}, "HSE06-D3(BJ)": {"highest_filled": -5.91, "lowest_empty": -4.86}}, "dipole_e_Å": 1.16, "positions_Å": "N46 3.01 -0.64 16.56; N47 6.33 -0.65 16.58; Zn50 4.60 0.00 15.58; N54 4.65 2.00 15.58; N78 4.67 -0.65 13.70"}, {"state": "Zn in the sixth atomic layer", "formula": "Al₇₉ZnN₈₀H₁₆", "forms_relaxed_by_dft": 1, "bonded_neighbours_Å": {"Zn82": "N78 1.99, N77 1.99, N86 2.00, N110 2.04"}, "bader_charges_e": {"Zn82": 1.12}, "moments_muB": {"cell": 1.0, "N110": 0.21}, "gap_eV": {"r²SCAN+rVV10": 0.08, "HSE06-D3(BJ)": 0.25}, "band_edges_from_the_vacuum_eV": {"HSE06-D3(BJ)": {"highest_filled": -6.16, "lowest_empty": -5.9}}, "dipole_e_Å": 0.97, "positions_Å": "N77 1.46 -0.65 13.82; N78 4.75 -0.65 13.82; Zn82 3.11 0.01 12.92; N86 3.11 2.00 12.87; N110 3.10 -0.65 10.99"}]}, "notes_on_the_results": {"doubts": ["In at least one state a carrier lies partly on the slab's held underside, so the energies may differ from a thick crystal's."]}, "run_times": ["r²SCAN+rVV10 relaxation in our DFT code, with the learned potential PET-MAD choosing the steps, 5 runs (176 atoms): 348 to 2,036 s each on 16 vCPUs (AMD EPYC, Intel Xeon).", "r²SCAN+rVV10 single point in our DFT code, with a search for lower electronic states, 5 runs (176 atoms): 193 to 914 s each on 16 vCPUs (AMD EPYC, Intel Xeon).", "rev-vdW-DF2 single point in our DFT code, with a search for lower electronic states, 5 runs (176 atoms): 223 to 849 s each on 16 vCPUs (AMD EPYC, Intel Xeon, Intel Xeon Platinum 8488C).", "RPBE single point in our DFT code, with a search for lower electronic states, 5 runs (176 atoms): 128 to 526 s each on 16 vCPUs (AMD EPYC, Intel Xeon).", "HSE06-D3(BJ) single point in our DFT code, with a search for lower electronic states, 5 runs (176 atoms): 22 to 36 s each on one H100."]}